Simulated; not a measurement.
{"formula": "Y3In2Al2", "space_group": "C2/m", "property": "Bader charges", "method": {"name": "r²SCAN, with Bader's analysis of the density", "program": "our DFT code", "known_error": "In our tests on over 100 crystals, our DFT code's and VASP's mean charges of an element differed by 0.01 e in the median, and by about 0.3 e at most, in perchlorates, where our DFT code's match a calculation with all the electrons."}, "notes": ["Sites are numbered by element in the order of the structure's list, and are given only where an element's atoms differ by 0.05 e or more.", "A Bader charge is not an oxidation state: in a salt it's usually smaller, and in an alloy it also counts how the atoms share the space.", "Our own script averages the atoms' charges, and gives any maximum of the density on a bond between two like atoms of a non-metal or metalloid to those atoms.", "Electrons between the atoms, as in an electride, count as an atom's unless the density has a maximum there."], "caution": "The crystal's structure or ground state is in some doubt; see the notes after the results.", "structure": {"cell": {"a": 10.956, "b": 4.611, "c": 7.199, "beta": 105.34}, "sites": [["Y", "2a", 0, 0, 0], ["Y", "4i", 0.1636, 0, 0.6198], ["In", "4i", 0.4556, 0, 0.6868], ["Al", "4i", 0.3074, 0, 0.0561]], "relaxed_in": "r²SCAN", "starting_structure": "a calculated one from the Alexandria database"}, "values": {"mean_charges_e": {"Y": 1.46, "In": -1.57, "Al": -0.63}, "charges_of_unlike_sites_e": {"Y1": 1.51, "Y2": 1.44}, "mean_basin_volumes_Å3": {"Y": 18.5, "In": 35.3, "Al": 24.6}}, "ground_state": {"method": "r²SCAN", "program": "our DFT code", "energy_above_hull_meV_per_atom": 76, "magnetic_order": "none", "kind_of_order_is_decided_in_this_method": false}, "notes_on_the_results": {"notes": ["The remaining notes are on the crystal's structure and ground state.", "The magnetic order is undecided, since the lowest states are too close to rank with confidence."]}, "run_times": {"this_property": ["Our DFT code, r²SCAN single point with Bader charges (7 atoms, 576 k-points): 7 s on 16 vCPUs (AMD EPYC)."]}}